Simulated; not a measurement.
{"title": "Si₂H₆(g) → SiH₃* + SiH₃*, at two top atoms that face each other across a trough (bare Ga and bare As) on GaAs(110)", "sort": "dissociative adsorption", "process": "epitaxy on GaAs from the vapour, or its doping, pretreatment or contamination", "equation": "Si₂H₆(g) → SiH₃* + SiH₃*", "surface": "GaAs(110): unreconstructed, and the face of cleavage rather than the usual one of growth. It is clean. The site is two top atoms that face each other across a trough (Ga and As), which are bare. In the equation, * marks a group on the surface.", "molecules": ["disilane"], "series": [{"series": "dissociative adsorption, as the reaction changes (crystal: GaAs; face: (110); cover of the other sites: none; at two top atoms that face each other across a trough (bare Ga and bare As))", "what_changes": "the reaction", "here": "Si₂H₆(g) → SiH₃* + SiH₃*"}, {"series": "dissociative adsorption, as the site changes (reaction: Si₂H₆(g) → SiH₃* + SiH₃*; crystal: GaAs; face: (110); cover of the other sites: none)", "what_changes": "the site", "here": "at two top atoms that face each other across a trough (bare Ga and bare As)"}, {"series": "dissociative adsorption, as the crystal changes (reaction: Si₂H₆(g) → SiH₃* + SiH₃*; face: (110); cover of the other sites: none; site: two top atoms that face each other across a trough)", "what_changes": "the crystal", "here": "GaAs, at two top atoms that face each other across a trough (bare Ga and bare As)"}], "method": {"slab": "The slab has 5 atomic layers, and was built at the bulk's r²SCAN+rVV10 lattice constants. Its lowest layer is held, as is the underside's ending of H. The top's reconstruction and cover were chosen, and weren't tested against others. For this record DFT relaxed all but the 24 held atoms of the slab's 72 (Ga₃₀As₃₀H₁₂), in a periodic cell of 11.98 by 11.30 Å at 90° (1.35 nm²) that is 27.5 Å high.", "dft": "Plane-wave PAW DFT in our DFT code, with a cutoff of 510 eV (around which the plane waves fade out), a 2×2 mesh of k-points shifted from Γ by 0.5 and 0.5 of a step, Gaussian smearing of 0.02 eV and a dipole correction. Each gas is one molecule in a box, at the same cutoff. Structures were converged on r²SCAN+rVV10's own forces, to 0.03 eV/Å unless a doubt says otherwise, by our optimiser, in which a learned potential only chooses the next point. Each energy is then a single point with a search for lower electronic states, magnetic ones included. The values in HSE06-D3(BJ), rev-vdW-DF2, RPBE and ωB97M-V are such single points on r²SCAN+rVV10's structures, and not those methods' own minima or saddles. RPBE has no dispersion term, so can put a state that dispersion binds, as it does a large adsorbed molecule, far too high.", "search": "Paths were searched with the potential PET-MAD (PET-MAD-S 1.6, learned from r²SCAN without spin), with D3(BJ) added. From 2 choices of reacting atoms it relaxed 114 poses with the bonds half made, tried to climb from 16 of them to saddles, and drove the bonds from 10 other starts, and found 13 paths, repeats included. The choices were of these sorts: SiH₃ goes to the Ga atom and SiH₃ to the As atom; SiH₃ goes to the As atom and SiH₃ to the Ga atom. 4 of the lowest paths were then tried in DFT. The record gives one that runs downhill from the gas if there is one, and otherwise the lowest, preferring those without side reactions. Each saddle has a negative curvature in DFT, and was followed down on both sides. A lower path, or another reaction altogether, may exist. Any barrier between the gas and the path's start wasn't searched for in DFT.", "zero_point_terms": "They are harmonic, from the vibrations of 16 atoms at and around the reacting bonds, with all the others held. Each is for r²SCAN+rVV10's own states, and needn't suit a method whose value is between others.", "warnings": "The optimiser's points go through the program's interface for dynamics, which can warn of a trajectory's energy whenever the search jumps to an unrelated structure. A real change of electronic state at a given structure shows against its single point, and is then listed as a doubt."}, "known_errors": ["This sort of step missed our check against measurements. Against 3 measured activation energies of hydrides' and HCl's sticking on Si(001) and Ge(001), with zero-point terms added and the lowest of our mechanisms for each, r²SCAN+rVV10 was off by 0.33 eV on average (98% of their mean size), and too low in each. On the same structures the error was 0.26 eV (77%) in HSE06-D3(BJ), 0.21 eV (62%) in rev-vdW-DF2, 0.19 eV (57%) in RPBE. An apparent activation energy of sticking is only a rough measure of the saddle's energy from the gas.", "In 94 random steps of this kind, a second search with two to four times the tries found a path more than 0.1 eV lower, or one with no barrier, in 6, where barriers averaged 1.0 eV. Six slower ones hadn't ended, and neither search can find a mechanism that wasn't among its routes.", "On our structures, mostly of non-metals, VASP's single points repeated 133 of r²SCAN+rVV10's barriers to 0.008 eV on average (1% of their mean size), and 159 reaction energies to 0.012 eV (1%). A finer k-mesh moved such values by under 0.01 eV on average (under 1%), and by 0.17 eV at most.", "Energies are electronic ones, extrapolated to no smearing, with no zero-point, thermal or entropy terms and no spin–orbit coupling. They hold for this slab and coverage, and the slab's size wasn't varied for this case."], "reacting_bonds": {"site_and_mechanism": "SiH₃ goes to the Ga atom and SiH₃ to the As atom", "bonds_to_form": ["Si73–Ga5", "Si74–As8"], "bonds_to_break": ["Si73–Si74"]}, "outcome": "One saddle was found on the path.", "values": [{"quantity": "barrier", "definition": "The energy of the saddle less that of the path's start.", "eV": {"r²SCAN+rVV10": 1.6, "HSE06-D3(BJ)": 1.54, "rev-vdW-DF2": 1.58, "RPBE": 1.64, "ωB97M-V": 1.73}, "agreement": "The slab's 4 methods with dispersion span 0.19 eV, or 12% of r²SCAN+rVV10's value.", "zero_point_term_to_add_eV": {"r²SCAN+rVV10": -0.04}}, {"quantity": "saddle's energy from the gas", "definition": "The energy of the saddle less that of the reactants apart. It's negative where the saddle lies below the gas's level.", "eV": {"r²SCAN+rVV10": 0.98, "HSE06-D3(BJ)": 0.71, "rev-vdW-DF2": 1.07, "RPBE": 1.91, "ωB97M-V": 1.05}, "agreement": "The slab's 4 methods with dispersion agree on the sign, and span 0.36 eV, or 37% of r²SCAN+rVV10's value. RPBE, without dispersion, has the same sign as r²SCAN+rVV10.", "zero_point_term_to_add_eV": {"r²SCAN+rVV10": -0.01}}, {"quantity": "reverse barrier", "definition": "The energy of the saddle less that of the path's end.", "eV": {"r²SCAN+rVV10": 1.38, "HSE06-D3(BJ)": 1.35, "rev-vdW-DF2": 1.34, "RPBE": 1.4, "ωB97M-V": 1.5}, "agreement": "The slab's 4 methods with dispersion span 0.16 eV, or 12% of r²SCAN+rVV10's value.", "zero_point_term_to_add_eV": {"r²SCAN+rVV10": -0.06}}, {"quantity": "largest rise", "definition": "Each method's own largest rise from one state to a later one, between the reactants and the products, among the states that it calculated. In r²SCAN+rVV10 it's from the path's start to the saddle.", "eV": {"r²SCAN+rVV10": 1.6, "HSE06-D3(BJ)": 1.54, "rev-vdW-DF2": 1.58, "RPBE": 1.91, "ωB97M-V": 1.73}, "agreement": "The slab's 4 methods with dispersion span 0.19 eV, or 12% of r²SCAN+rVV10's value.", "zero_point_term_to_add_eV": {"r²SCAN+rVV10": -0.04}}, {"quantity": "adsorption energy", "definition": "The energy of the path's start less that of the reactants apart. It's negative where the gas binds, before it reacts. Only places near the reacting sites were searched.", "eV": {"r²SCAN+rVV10": -0.62, "HSE06-D3(BJ)": -0.83, "rev-vdW-DF2": -0.51, "RPBE": 0.27, "ωB97M-V": -0.68}, "agreement": "The slab's 4 methods with dispersion agree on the sign, and span 0.32 eV, or 52% of r²SCAN+rVV10's value. RPBE, without dispersion, has the opposite sign to r²SCAN+rVV10.", "zero_point_term_to_add_eV": {"r²SCAN+rVV10": 0.03}}, {"quantity": "reaction energy", "definition": "The energy of the path's end less that of the reactants apart. It's negative where the step releases energy. The product is the minimum in which this path ends, and may not be the lowest.", "eV": {"r²SCAN+rVV10": -0.4, "HSE06-D3(BJ)": -0.64, "rev-vdW-DF2": -0.27, "RPBE": 0.5, "ωB97M-V": -0.45}, "agreement": "The slab's 4 methods with dispersion agree on the sign, and span 0.37 eV, or 92% of r²SCAN+rVV10's value. RPBE, without dispersion, has the opposite sign to r²SCAN+rVV10.", "zero_point_term_to_add_eV": {"r²SCAN+rVV10": 0.05}}], "rate_constants": {"about": "log₁₀ of rates in s⁻¹ over one saddle at one site, by harmonic transition-state theory. Each takes its method's energies, and r²SCAN+rVV10's quantum vibrations of the atoms that the zero-point terms cover, with those under 50 cm⁻¹ raised to that. The spread is that of the methods with dispersion. It isn't the whole error, since tunnelling, other paths, anharmonic motion and the other atoms' entropy are left out. None is given where a barrier is too low for the theory, or from a molecule that the method binds by under 3kT. They haven't been checked against measurements, and aren't rates of growth or etching.", "tables": [{"of": "From the gas over the saddle. It's for a free site and an ideal gas at 1 Torr, and holds while adsorbed molecules mostly desorb again. None is given where they would mostly fill the site.", "rates": [{"celsius": 400, "log10_per_second": {"r²SCAN+rVV10": -6.3, "HSE06-D3(BJ)": -4.2, "rev-vdW-DF2": -6.9, "RPBE": -13.2, "ωB97M-V": -6.8}, "spread_in_decades": 2.7}, {"celsius": 550, "log10_per_second": {"r²SCAN+rVV10": -4.8, "HSE06-D3(BJ)": -3.2, "rev-vdW-DF2": -5.4, "RPBE": -10.5, "ωB97M-V": -5.2}, "spread_in_decades": 2.2}, {"celsius": 700, "log10_per_second": {"r²SCAN+rVV10": -3.8, "HSE06-D3(BJ)": -2.4, "rev-vdW-DF2": -4.2, "RPBE": -8.6, "ωB97M-V": -4.2}, "spread_in_decades": 1.8}]}, {"of": "From the path's start over the saddle. The molecule can desorb instead, so this doesn't rank gases by how readily they react.", "rates": [{"celsius": 400, "log10_per_second": {"r²SCAN+rVV10": 0.3, "HSE06-D3(BJ)": 0.8, "rev-vdW-DF2": 0.5, "RPBE": null, "ωB97M-V": -0.6}, "spread_in_decades": 1.4}, {"celsius": 550, "log10_per_second": {"r²SCAN+rVV10": 2.5, "HSE06-D3(BJ)": 2.8, "rev-vdW-DF2": 2.6, "RPBE": null, "ωB97M-V": 1.7}, "spread_in_decades": 1.1}, {"celsius": 700, "log10_per_second": {"r²SCAN+rVV10": 4.0, "HSE06-D3(BJ)": 4.3, "rev-vdW-DF2": 4.1, "RPBE": null, "ωB97M-V": 3.3}, "spread_in_decades": 1.0}]}, {"of": "Backwards from the path's end over the saddle.", "rates": [{"celsius": 400, "log10_per_second": {"r²SCAN+rVV10": 2.2, "HSE06-D3(BJ)": 2.5, "rev-vdW-DF2": 2.6, "RPBE": 2.1, "ωB97M-V": 1.4}, "spread_in_decades": 1.2}, {"celsius": 550, "log10_per_second": {"r²SCAN+rVV10": 4.1, "HSE06-D3(BJ)": 4.2, "rev-vdW-DF2": 4.3, "RPBE": 3.9, "ωB97M-V": 3.4}, "spread_in_decades": 0.9}, {"celsius": 700, "log10_per_second": {"r²SCAN+rVV10": 5.3, "HSE06-D3(BJ)": 5.5, "rev-vdW-DF2": 5.5, "RPBE": 5.2, "ωB97M-V": 4.7}, "spread_in_decades": 0.8}]}]}, "states": {"about": "All of these are r²SCAN+rVV10's, unless a key names another method. An atom's number is its place in the cell, and a bonded neighbour is any atom within about 1.3 times the sum of the covalent radii, which at a saddle can be a mere contact. Energies count from the surface before the step, with any arriving gas far away. An imaginary wavenumber is from DFT's curvature along a direction that the optimiser's model gave, so its size is a lower limit. Stiff vibrations are the harmonic ones above 1300 cm⁻¹, of the atoms around the reacting bonds alone. Bader's charges are left out where their basins were doubtful, and on a slab with covalent bonds between like atoms, where their signs can mislead. Löwdin's are on another scale, and are too positive by the electrons that their orbitals miss, as their mean shows. A slab's gap and edges are those of the whole thin slab at its k-points, surface states and underside included, so they aren't the material's own. Those points omit Γ, so they can overstate even the slab's gap, and serve only to compare states. Where a molecule has no bound empty level, its LUMO is a state of its box. The dipole is the whole cell's, and is positive where its positive end is on top.", "in_order": [{"state": "the surface before the step", "is": "a minimum", "bonded_neighbours_Å": {"Ga5": "As17 2.41, As2 2.42, As3 2.42", "As8": "Ga11 2.42, Ga10 2.42, Ga20 2.47"}, "bader_charges_e": {"Ga5": 0.68, "As8": -0.63}, "loewdin_charges_e": {"Ga5": 0.26, "As8": -0.15, "mean of all atoms": 0.03}, "gap_eV": {"r²SCAN+rVV10": 1.73, "HSE06-D3(BJ)": 2.11}, "band_edges_from_the_vacuum_eV": {"r²SCAN+rVV10": {"highest_filled": -5.48, "lowest_empty": -3.75}, "HSE06-D3(BJ)": {"highest_filled": -5.66, "lowest_empty": -3.54}}, "dipole_e_Å": -0.12}, {"state": "the arriving gas", "is": "a molecule of Si₂H₆", "lengths_Å": {"Si73–Si74": 2.34}, "stiff_vibrations_per_cm": [2209, 2214, 2215, 2216, 2224, 2225], "bonded_neighbours_Å": {"Si73": "H78 1.48, H79 1.48, H80 1.48, Si74 2.34", "Si74": "H77 1.48, H76 1.48, H75 1.48, Si73 2.34"}, "loewdin_charges_e": {"Si73": 0.4, "Si74": 0.4, "mean of all atoms": 0.05}, "homo_lumo_gap_eV": {"r²SCAN+rVV10": 7.19, "HSE06-D3(BJ)": 7.45}}, {"state": "the path's start", "is": "a minimum", "energy_eV": -0.62, "lengths_Å": {"Si73–Ga5": 3.36, "Si74–As8": 3.75, "Si73–Si74": 2.35}, "stiff_vibrations_per_cm": [2048, 2068, 2211, 2219, 2225, 2232], "bonded_neighbours_Å": {"Ga5": "As17 2.42, As2 2.43, As3 2.43", "As8": "Ga11 2.42, Ga10 2.42, Ga20 2.48", "Si73": "H79 1.48, H80 1.48, H78 1.51, Si74 2.35", "Si74": "H76 1.48, H75 1.48, H77 1.51, Si73 2.35"}, "bader_charges_e": {"Ga5": 0.71, "As8": -0.67, "Si73": 2.04, "Si74": 2.04, "sum over the atoms from the gas": 0.0}, "loewdin_charges_e": {"Ga5": 0.21, "As8": -0.19, "Si73": 0.44, "Si74": 0.44, "mean of all atoms": 0.03}, "gap_eV": {"r²SCAN+rVV10": 1.79, "HSE06-D3(BJ)": 2.18}, "dipole_e_Å": 0.14}, {"state": "the saddle", "is": "a saddle", "energy_eV": 0.98, "lengths_Å": {"Si73–Ga5": 2.67, "Si74–As8": 2.38, "Si73–Si74": 2.77}, "angles_deg": {"Si74–Si73–Ga5": 124, "Si73–Si74–As8": 94}, "imaginary_wavenumber_per_cm": 145, "stiff_vibrations_per_cm": [1664, 2048, 2120, 2141, 2145, 2178], "bonded_neighbours_Å": {"Ga5": "H78 1.78, As17 2.45, As2 2.46, As3 2.47, Si73 2.67", "As8": "Si74 2.38, Ga10 2.44, Ga11 2.46, Ga20 2.50", "Si73": "H79 1.50, H80 1.50, H78 1.60, Ga5 2.67, Si74 2.77", "Si74": "H77 1.49, H75 1.49, H76 1.51, As8 2.38, Si73 2.77"}, "bader_charges_e": {"Ga5": 0.79, "As8": -0.95, "Si73": 1.53, "Si74": 2.47, "sum over the atoms from the gas": -0.04}, "loewdin_charges_e": {"Ga5": 0.17, "As8": -0.06, "Si73": 0.08, "Si74": 0.5, "mean of all atoms": 0.03}, "gap_eV": {"r²SCAN+rVV10": 1.38, "HSE06-D3(BJ)": 1.81}, "dipole_e_Å": -0.29, "other_bonds_since_the_reactants": "Ga5–H78 formed"}, {"state": "the path's end", "is": "a minimum", "energy_eV": -0.4, "lengths_Å": {"Si73–Ga5": 2.42, "Si74–As8": 2.34, "Si73–Si74": 3.72}, "stiff_vibrations_per_cm": [2178, 2182, 2191, 2198, 2232, 2266], "bonded_neighbours_Å": {"Ga5": "Si73 2.42, As2 2.48, As3 2.49, As17 2.51", "As8": "Si74 2.34, Ga10 2.45, Ga11 2.47, Ga20 2.51", "Si73": "H79 1.49, H80 1.49, H78 1.49, Ga5 2.42", "Si74": "H75 1.48, H76 1.48, H77 1.49, As8 2.34"}, "bader_charges_e": {"Ga5": 0.55, "As8": -1.04, "Si73": 1.95, "Si74": 2.57, "sum over the atoms from the gas": 0.41}, "loewdin_charges_e": {"Ga5": -0.01, "As8": -0.09, "Si73": 0.32, "Si74": 0.53, "mean of all atoms": 0.03}, "gap_eV": {"r²SCAN+rVV10": 1.67, "HSE06-D3(BJ)": 2.07}, "dipole_e_Å": -0.14}]}, "structures": {"about": "Positions in Å of the reacting groups and the atoms that hold them, with the vacuum along +z. The slab is periodic in its plane, so two bonded atoms may be printed a cell apart. The minima and saddles are r²SCAN+rVV10's.", "the path's start": "As2 3.99 1.14 15.48; As3 7.98 1.17 15.50; Ga5 5.98 2.40 14.88; As8 3.99 6.81 15.47; Ga10 1.98 7.99 14.82; Ga11 6.00 7.99 14.82; As17 5.99 4.16 13.23; Ga20 3.99 5.59 13.32; Si73 5.17 4.03 17.71; Si74 2.82 4.03 17.70; H75 2.29 2.85 18.43; H76 2.29 5.28 18.30; H77 2.27 3.96 16.30; H78 5.74 3.96 16.31; H79 5.71 5.27 18.32; H80 5.70 2.84 18.43", "the saddle": "As2 4.01 1.13 15.54; As3 7.99 1.08 15.45; Ga5 6.00 2.53 15.19; As8 3.94 7.05 15.22; Ga10 1.81 8.15 14.77; Ga11 6.15 8.08 14.85; As17 6.02 4.11 13.31; Ga20 4.02 5.49 13.27; Si73 5.47 4.21 17.18; Si74 3.30 5.94 17.23; H75 4.17 5.96 18.44; H76 2.28 6.99 17.58; H77 2.48 4.72 16.98; H78 6.57 3.13 16.76; H79 6.57 5.05 17.77; H80 5.00 3.35 18.31", "the path's end": "As2 4.02 1.11 15.52; As3 7.99 1.07 15.45; Ga5 6.02 2.58 15.42; As8 3.95 7.12 15.11; Ga10 1.77 8.15 14.73; Ga11 6.18 8.14 14.80; As17 6.01 4.07 13.41; Ga20 4.03 5.48 13.21; Si73 6.32 3.36 17.69; Si74 3.67 5.90 17.09; H75 4.95 5.94 17.82; H76 2.60 6.56 17.87; H77 3.27 4.51 16.75; H78 7.11 2.28 18.34; H79 7.10 4.62 17.87; H80 5.07 3.49 18.48"}, "run_times": ["relaxations with the learned potential PET-MAD and D3(BJ) (72 atoms): 32 s on 8 vCPUs (AMD EPYC).", "search for the step's paths with the learned potential PET-MAD and D3(BJ) (80 atoms): 1,906 s on 16 vCPUs (AMD EPYC).", "r²SCAN+rVV10 relaxation in our DFT code, with the learned potential PET-MAD choosing the steps, 4 runs (72 to 80 atoms): 63 to 106 s each on 16 vCPUs (AMD EPYC, Intel Xeon).", "r²SCAN+rVV10 single point in our DFT code, with a search for lower electronic states, 7 runs (72 to 80 atoms): 113 to 303 s each on 16 vCPUs (AMD EPYC, AMD EPYC 9755, Intel Xeon).", "r²SCAN+rVV10 relaxation of a molecule in our DFT code, with the learned potential PET-MAD choosing the steps (8 atoms): 16 s on 8 vCPUs (AMD EPYC).", "r²SCAN+rVV10 single point of a molecule in our DFT code, with a search for lower electronic states (8 atoms): 25 s on 8 vCPUs (AMD EPYC).", "r²SCAN+rVV10 search for saddles and their ends in our DFT code, with the learned potential PET-MAD choosing the steps (80 atoms): 2,166 s on 16 vCPUs (Intel Xeon).", "rev-vdW-DF2 single point of a molecule in our DFT code, with a search for lower electronic states (8 atoms): 11 s on 8 vCPUs (AMD EPYC).", "RPBE single point of a molecule in our DFT code, with a search for lower electronic states (8 atoms): 6 s on 8 vCPUs (AMD EPYC).", "HSE06-D3(BJ) single point of a molecule in our DFT code, with a search for lower electronic states (8 atoms): 13 s on 8 vCPUs (AMD EPYC).", "ωB97M-V single point of a molecule in our DFT code, with a search for lower electronic states (8 atoms): 54 s on 8 vCPUs (AMD EPYC).", "rev-vdW-DF2 single point in our DFT code, with a search for lower electronic states (72 atoms): 117 s on 16 vCPUs (AMD EPYC).", "RPBE single point in our DFT code, with a search for lower electronic states (72 atoms): 109 s on 16 vCPUs (AMD EPYC).", "HSE06-D3(BJ) single point in our DFT code, with a search for lower electronic states (72 atoms): 21 s on one H200.", "ωB97M-V single point in our DFT code, with a search for lower electronic states (72 atoms): 57 s on one H200.", "rev-vdW-DF2 single points on 3 structures in our DFT code, with a search for lower electronic states (80 atoms): 776 s on 16 vCPUs (Intel Xeon).", "RPBE single points on 3 structures in our DFT code, with a search for lower electronic states (80 atoms): 533 s on 16 vCPUs (Intel Xeon Platinum 8488C).", "HSE06-D3(BJ) single points on 3 structures in our DFT code, with a search for lower electronic states (80 atoms): 2,637 s on 16 vCPUs (AMD EPYC).", "ωB97M-V single points on 3 structures in our DFT code, with a search for lower electronic states (80 atoms): 11,973 s on 16 vCPUs (Intel Xeon).", "r²SCAN+rVV10 force constants by finite differences in our DFT code, 4 runs (72 to 80 atoms): 1,142 to 3,980 s each on 16 vCPUs (AMD EPYC, Intel Xeon).", "r²SCAN+rVV10 force constants by finite differences in our DFT code (8 atoms): 80 s on 8 vCPUs (AMD EPYC)."]}